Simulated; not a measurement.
{"film": "amorphous In–Ga–Zn oxide (In:Ga:Zn = 1:2:1)", "defect": "two H in an oxygen vacancy", "method": "Plane-wave PAW DFT in VASP 6.6.1, with the potentials In_d, Ga_d_GW, Zn, O and H, at 450 eV, in a periodic amorphous cell of about 72 metal atoms, made self-consistent at the one k-point (¼, ¼, ¼). Each run begins with a rough one in PBEsol, which in a charged cell gives a BRMIX warning, as it starts from neutral atoms. Every run is a single point at a structure that r²SCAN relaxed in our DFT code, in a cell that a learned potential had quenched. A defect's structure is a minimum from a search about one site. It needn't be the lowest there, nor its charge the stable one. The cell has one defect for about 100 O, and a uniform background cancels any charge. Its O are matched to the perfect film's by the least movement, which also names any vacant site, and a distance from the defect is from the nearest of that site and its H. r²SCAN and LAK are meta-GGAs, and HSE06 is a screened hybrid. A shift is a core electron's binding energy, as XPS sees it, less its element's mean in the perfect cell. An initial-state shift has no hole, and is that of the depth of r²SCAN's 1s level, for the metals too. A shift with the hole comes from the cost in total energy of taking an electron from one atom's O 1s, In 3d, Ga 2p or Zn 2p shell and out of the cell, while the valence electrons relax, without spin, and the atoms and the other core electrons are held. That cost less the 1s level's depth is set against its mean over eight O, or two atoms of that metal, drawn at random from the perfect cell, and the difference is added to the initial-state shift. A defect's cell is aligned with the perfect one on the levels of the half of the atoms that lie furthest from the defect. The atoms described are any hydroxyl's O, the nearest metal to any H on metal and, where electrons are trapped, the nearby metal or pair of metals whose spheres gain most s electrons in r²SCAN. Beside an H, those must also match the metals that hold the electrons in our DFT code. If that leaves no O or no metal, the most changed one is added, which is that within 4 Å whose 1s level the defect moves most, up or down. In, Ga and Zn count as bonded to O within 2.65, 2.35 and 2.5 Å, and to H within 2.45, 2.2 and 2.25, and H to O within 1.3.", "film's_making": "The film is modelled by 8 cubic, periodic and stoichiometric cells of 171 atoms, with no surface and no hydrogen of their own. A learned potential cooled each from a melt, at 10 K/ps from 1,900 to 700 K, at no pressure. r²SCAN relaxed the cells to zero pressure, though a cube keeps a shear stress of about 1 GPa, and aged them: it put a vacancy (neutral, and +2) or a proton at each O, or a hydride beside each metal atom, relaxed, undid that and relaxed again, and kept any form that was over 0.04 eV lower with no O–O or metal–metal bond. A wider search can still find lower ones. A sputtered or ALD film isn't made so, and its structure may differ.", "known_errors": "An initial-state shift can have the wrong sign beside a defect: in our first 450 or so defects, r²SCAN's hole added 0.4 to 1.0 eV at a hydroxyl, and took 0.3 to 1.0 eV from a metal with trapped electrons, 0.2 ± 0.1 from a hydride's metal and 0.1 ± 0.2 from an O beside a vacancy. Beside a charged defect that was alone, with no free carriers, the shifts would be roughly 0.2 eV higher for each positive charge and lower for each negative one, which can be 100% of them, and that isn't added. The few drawn atoms leave the zero of the shifts with a hole unsure by about 0.04 eV, or 8% of a shift of 0.5 eV. In five defects' cells, a cutoff of 600 eV or four k-points moved r²SCAN's shifts by at most 0.01 eV, or 2% of their mean size. Between gases, such shifts were within about 5% of those of PySCF with all electrons, though each metal had only two or three gases. No larger cell was tried, and no second code has repeated a film.", "lab_check": "Against hydroxyls' measured O 1s shifts in eight crystalline hydroxides and oxyhydroxides, r²SCAN's were 14% (0.16 eV) off on average, mostly too small, which passes our bar of 25%. LAK's and HSE06's were 12% off. In amorphous InGaZnO₄, ZnGa₂O₄ and ZnAl₂O₄, seven separations of O 1s from a metal's line, less the same in that metal's own oxide, were 92% (0.23 eV) off in r²SCAN, which misses that bar, though the sources themselves scatter by 0.1 to 0.3 eV. The shifts of metal–metal bonds in GaSe and InSe had the right sign and were 33% too small, but are too few for a test. No shift at a vacancy or a hydride was checked.", "series": "XPS shifts: pairs of H in oxygen vacancies in amorphous In–Ga–Zn oxide (In:Ga:Zn = 1:2:1)", "cell": {"name": "cell 5, site 157", "atoms_with_no_defect": "In18 Ga36 Zn18 O99", "side_Å": 13.03, "film's_density_g/cm³": 5.66}, "charge": "0", "hydrogen_is": "two H on metals", "metals_about_the_vacant_site_in_the_perfect_film": "In2GaZn", "atoms_within_4_Å_of_the_defect_or_described_below,_by_their_numbers_in_this_cell,_xyz_in_Å": "the vacant site: 0.12 -0.59 -0.88; H 170: 0.00 0.00 0.00; H 171: -0.12 -1.01 -1.60; Zn 68: -1.16 1.04 -0.43; Ga 33: -0.20 -0.28 -3.13; In 2: 1.26 -0.34 1.24; In 13: 0.78 -2.63 -1.43; O 103: 0.08 -2.15 -3.72; O 132: -1.44 0.96 -2.31; O 165: -2.59 0.11 0.49; O 166: 1.48 0.64 -2.91; O 168: -1.15 -3.51 -1.55; O 74: 0.94 1.67 1.93; O 147: 1.35 -2.45 0.77; O 145: -0.65 2.85 0.04; O 134: -0.27 -1.10 2.70; O 154: 2.92 0.36 0.15; Ga 19: -1.99 -0.66 2.08; O 149: 2.80 -2.13 -1.60; In 7: 3.24 -0.11 -1.83; Ga 52: -1.30 -3.42 -3.60; Ga 28: -2.67 -3.04 -0.61; Zn 58: 1.21 3.12 0.68; O 87: -3.53 -1.69 -1.55; O 161: -1.99 -2.66 1.12; O 131: -0.58 0.42 -4.78; O 115: -1.96 1.16 2.82; Zn 61: -1.37 3.03 1.89; O 148: 1.20 -4.65 -1.00; In 8: -0.01 -3.20 2.30", "atoms": [{"line": "O 1s of atom 74", "is": "the most changed O within 4 Å", "neighbours_(and_how_many_O_each_metal_has)": "Ga at 1.81 Å (5 O), Zn at 1.93 Å (4 O), In at 2.15 Å (5 O)", "from_the_defect_Å": 2.72, "in_the_perfect_film": "Ga at 1.83 Å (5 O), Zn at 1.94 Å (4 O), In at 2.14 Å (6 O)", "moved_from_there_Å": 0.2, "initial-state_shift_in_r²SCAN_eV": -0.54, "of_which_the_change_from_the_perfect_film_eV": -0.27, "shift_with_the_hole_eV": {"r²SCAN": -0.59, "LAK": -0.6, "HSE06": -0.61}}, {"line": "Zn 2p of atom 68", "is": "the nearest metal to an H on metal", "neighbours": "O at 1.90, 1.93 and 1.94 Å; H at 1.62 Å; nearest metal Zn at 3.05 Å", "from_the_defect_Å": 1.62, "in_the_perfect_film": "O at 1.92, 1.93, 1.96 and 1.99 Å; nearest metal Ga at 2.90 Å", "moved_from_there_Å": 0.16, "initial-state_shift_in_r²SCAN_eV": 0.12, "of_which_the_change_from_the_perfect_film_eV": 0.27, "shift_with_the_hole_eV": {"r²SCAN": -0.34, "LAK": -0.44, "HSE06": -0.36}}, {"line": "Ga 2p of atom 33", "is": "the nearest metal to an H on metal", "neighbours": "O at 1.83, 1.92, 1.94 and 1.99 Å; H at 1.70 Å; nearest metal Ga at 2.97 Å", "from_the_defect_Å": 1.7, "in_the_perfect_film": "O at 1.87, 1.88, 1.90, 1.92 and 2.18 Å; nearest metal Ga at 2.88 Å", "moved_from_there_Å": 0.19, "initial-state_shift_in_r²SCAN_eV": -0.15, "of_which_the_change_from_the_perfect_film_eV": 0.03, "shift_with_the_hole_eV": {"r²SCAN": -0.37, "LAK": -0.36, "HSE06": -0.39}}], "other_atoms_within_4_Å": {"columns": "the atom (and its neighbours), its distance from the defect in Å, its initial-state shift in r²SCAN, and the change in that from the perfect film, in eV", "rows": ["In 2 (5 O and 1 H, was 6 O) 1.80 -0.31 -0.03", "In 13 (5 O and 1 H, was 6 O) 1.86 0.09 0.41", "O 103 (InGa2Zn) 2.41 0.36 -0.25", "O 132 (Ga2Zn) 2.48 -0.13 -0.01", "O 165 (Ga2Zn) 2.64 -0.20 -0.13", "O 166 (InGa2) 2.64 0.27 0.19", "O 168 (InGa2Zn) 2.70 -0.07 -0.16", "O 147 (In4) 2.77 0.22 0.20", "O 145 (InZn3) 2.92 0.30 -0.06", "O 134 (In3Ga, was In2Ga) 2.92 -0.11 0.15", "O 154 (In2Zn) 2.94 -0.59 0.06", "Ga 19 (5 O) 2.96 0.00 0.13", "O 149 (In3) 3.12 -0.35 0.23", "In 7 (5 O) 3.29 0.20 0.06", "Ga 52 (5 O) 3.35 -0.11 -0.16", "Ga 28 (4 O) 3.41 -0.47 -0.27", "Zn 58 (4 O) 3.41 0.34 -0.08", "O 87 (Ga2Zn) 3.48 -0.36 -0.20", "O 161 (In2Ga2) 3.50 0.17 0.05", "O 131 (Ga2) 3.51 -0.78 0.13", "O 115 (Ga2Zn2) 3.63 0.36 -0.07", "Zn 61 (5 O, was 4 O) 3.82 0.48 -0.09", "O 148 (InGaZn) 3.92 -0.44 0.11", "In 8 (6 O) 3.93 -0.18 0.16"]}, "initial-state_shifts_in_r²SCAN_of_the_cell's_98_O": {"mean_change_from_the_perfect_film_of_the_16_within_4_Å_eV": 0.0, "greatest_eV": {"here": 1.06, "at_the_same_sites_in_the_perfect_film": 1.03}, "number_over_+0.8_eV": {"here": 3, "at_the_same_sites_in_the_perfect_film": 4}}, "mean_seconds_for_one_hole_on_16_vCPUs,_with_the_last_two_starting_from_r²SCAN's_orbitals": {"the start in PBEsol": 261, "r²SCAN": 430, "LAK": 413, "HSE06": 2682}, "run_times": ["r²SCAN ground state, with core levels and field gradients, in VASP, 2 runs (171 to 172 atoms): 551 to 953 s each on 16 vCPUs (AMD EPYC, Intel Xeon).", "single points with a core hole in r²SCAN, then LAK, then HSE06, in VASP, 3 runs (172 atoms): 2,913 to 4,980 s each on 16 vCPUs (AMD EPYC, Intel Xeon).", "LAK ground state, with core levels and field gradients, in VASP (172 atoms): 757 s on 16 vCPUs (Intel Xeon).", "HSE06 ground state, with core levels and field gradients, in VASP (172 atoms): 2,792 s on 16 vCPUs (Intel Xeon)."]}